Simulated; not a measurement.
{"reaction": "Hf(NHMe)(OMe)3 → Hf(OMe)3 + NHMe", "what": "Loss of NHMe from trimethoxo(methylamido)hafnium as a radical, in the gas", "ligands": {"NHMe": "methylamido", "OMe": "methoxo"}, "about": "Each species is calculated as one uncharged molecule in vacuum, in its lowest form found, whatever its form in a real solid, liquid or vapour. Molecules are chosen to fill series, and some have never been made.", "series": ["Loss of NHMe from M(NHMe)(OMe)3 as a radical, in the gas", "Loss of X from Hf(OMe)3X as a radical, in the gas", "Loss of NHMe from Hf(NHMe)Z3 as a radical, in the gas"], "method": {"program": "The DFT code, in Gaussian basis sets, with all electrons and scalar relativity (X2C).", "structures": "Shapes, conformers and spins were searched with the learned potential OrbMol-v2. The lowest few of each spin were then relaxed in PBE0-D3(BJ), which also gave the harmonic vibrations. That used x2c-TZVPPall on C and H, and the energies' basis on other atoms.", "energies": "Single points on those structures, each with a search for lower electronic states, in x2c-TZVPPall (quadruple zeta from K on) with added diffuse functions, and with no counterpoise correction. Open shells are unrestricted, and so is a singlet where that lowers it. Each species has the spin that is lowest in ωB97M-V, which is the main method. ωB97M(2) is a double hybrid. Its second-order term can fail badly for a partly filled d shell, above all in the first row.", "CCSD(T)": "On restricted Hartree–Fock orbitals, in x2c-TZVPPall, plus MP2's change on going to x2c-QZVPPall with added diffuse functions. Hf to Hg instead have cc-pwCVTZ-PP and cc-pwCVQZ-PP, with core potentials. The valence is correlated, with any shells just under it, and the rest is frozen. It isn't extrapolated to a complete basis.", "thermal_terms": "An ideal gas at 1 bar, of rigid rotors with PBE0-D3(BJ)'s unscaled harmonic vibrations. The entropy of modes under about 100 cm⁻¹ is damped by Grimme's formula. Only one conformer counts, so entropies and free energies of floppy molecules are rough. All the methods share these terms, and the spin–orbit shift.", "charges_and_bond_orders": "Intrinsic charges and spin populations come from the DFT code's own form of intrinsic atomic orbitals, and bond orders are Wiberg–Mayer indices in similar orbitals.", "spin_orbit_coupling": "Its shift is that of self-consistent two-component PBE0, in a triple-zeta basis with spin–orbit core potentials on heavy atoms. A light degenerate radical has its first-order lowering instead, and a free F, Cl or Br atom has its hydride's shift plus that lowering (an atom's from the DFT code's built-in PBE atom)."}, "check_against_measurements": "This reaction counts as unchecked, as the check had too few cases like it. On 30 measured transition metals' bond enthalpies (nearly all to F, Cl or methyl, and none of them to Zr or Hf), ωB97M-V is off by a mean of 18 kJ/mol (4.8%), and passes the marks that were set beforehand.", "check_of_the_search": "Of 139 random reactions that were searched again, with 2.5 times the effort and other random starts, 0 of 263 species and 2 of 32 saddles came out over 4 kJ/mol lower. The largest fall in a barrier was 41 kJ/mol (13%). The reaction enthalpies moved by a mean of 0.1 kJ/mol (0.04%). That leaves out 1 whose repeat hadn't ended.", "products_less_reactants": {"enthalpy_at_298_K_kJ_per_mol": {"ωB97M-V": 396.4, "PBE0-D3(BJ)": 379.5, "r²SCAN-D4": 370.6, "ωB97M(2)": 396.9, "CCSD(T)": 397.9}, "agreement": "The 5 values agree on its sign. They span 27 kJ/mol, or 7% of ωB97M-V's.", "its_parts_kJ_per_mol": {"ωB97M-V electronic energy": 406.6, "spin–orbit shift": 0.1, "PBE0-D3(BJ) zero-point energy": -11.4, "heating to 298 K": 1.0}, "PBE0-D3(BJ)_entropy_at_298_K_J_per_mol_K": 176, "ωB97M-V_Gibbs_energy_at_1_bar_kJ_per_mol": {"298 K": 344, "500 K": 305, "700 K": 267}, "D3(BJ)_dispersion's_part_of_PBE0's_value_kJ_per_mol": 9.9}, "the_broken_bond_in_PBE0-D3(BJ)": {"ligand": "NHMe", "distances_Å": {"Hf–N": 2.032}, "bond_order": 0.97, "relaxed_force_constant_N_per_m": 311, "ligand's_intrinsic_charge_e": -0.38, "ligand's_Bader_charge_e": -0.61, "electronic_energy_to_part_the_unrelaxed_fragments_kJ_per_mol": 414, "their_relaxation_afterwards_kJ_per_mol": {"the rest": -21, "the ligand": -3}}, "ceilings_on_the_rate": {"method": "A rough ceiling, as no path was searched: the equilibrium constant, times the rate at which the two products would rejoin if every collision of hard spheres 5 Å across did so, and at most kT/h. A barrier to rejoining, a change of spin or the need to line up makes the real rate lower, perhaps by powers of ten. It's the forward rate alone, in the high-pressure limit, so a small molecule at a reactor's pressure can be far slower, and a surface far faster. The rates aren't checked against measurements, and an error of 10 kJ/mol changes one 8-fold at 300 °C. The methods share their entropies, whose error can be tenfold too, and isn't in the spread.", "200 °C": {"log10_of_the_rate_per_s": {"ωB97M-V": -24.4, "PBE0-D3(BJ)": -22.6, "r²SCAN-D4": -21.6, "ωB97M(2)": -24.5, "CCSD(T)": -24.6}, "spread_across_methods_in_powers_of_ten": 3.0, "in_ωB97M-V": {"set_by": "the products' parting", "ΔH_kJ_per_mol": 395, "log10_of_the_prefactor_of_exp(−ΔH/RT)_per_s": 19.1}}, "300 °C": {"log10_of_the_rate_per_s": {"ωB97M-V": -16.7, "PBE0-D3(BJ)": -15.2, "r²SCAN-D4": -14.4, "ωB97M(2)": -16.8, "CCSD(T)": -16.9}, "spread_across_methods_in_powers_of_ten": 2.5, "in_ωB97M-V": {"set_by": "the products' parting", "ΔH_kJ_per_mol": 393, "log10_of_the_prefactor_of_exp(−ΔH/RT)_per_s": 19.1}}, "400 °C": {"log10_of_the_rate_per_s": {"ωB97M-V": -11.3, "PBE0-D3(BJ)": -10.0, "r²SCAN-D4": -9.3, "ωB97M(2)": -11.4, "CCSD(T)": -11.5}, "spread_across_methods_in_powers_of_ten": 2.1, "in_ωB97M-V": {"set_by": "the products' parting", "ΔH_kJ_per_mol": 392, "log10_of_the_prefactor_of_exp(−ΔH/RT)_per_s": 19.1}}}, "species": [{"species": "Hf(NHMe)(OMe)3", "name": "trimethoxo(methylamido)hafnium", "formula": "C4H13HfNO3", "spin": "singlet", "starts_relaxed": {"by the learned potential": 32, "by DFT, until clearly higher": 1}, "in_PBE0-D3(BJ)": {"bonds_to_the_centre": [{"ligand": "NHMe", "count": 1, "distances_Å": {"Hf–N": 2.032}, "bond_order": 0.97, "relaxed_force_constant_N_per_m": 311, "ligand's_intrinsic_charge_e": -0.38}, {"ligand": "OMe", "count": 3, "distances_Å": {"Hf–O": 1.915}, "bond_order": 1.0, "relaxed_force_constant_N_per_m": 397, "ligand's_intrinsic_charge_e": -0.38}], "angles_degrees": {"N–Hf–O": [106, 108, 110], "O–Hf–O": [108, 112, 114]}, "centre's_charge_e": {"intrinsic": 1.54, "Bader": 2.63}, "dipole_moment_D": 0.32, "highest_filled_level_eV": -6.23, "orbital_gap_eV": 5.92, "zero_point_energy_kJ_per_mol": 464.5, "entropy_at_298_K_J_per_mol_K": 552, "strongest_harmonic_infrared_bands_[cm⁻¹,km/mol]": [[489, 157], [1225, 1348], [2997, 285], [3003, 208], [3064, 161]], "atoms_Å": "Hf 0.000 0.000 0.000; C -2.129 1.276 1.910; N -0.749 1.163 1.489; H -2.285 0.952 2.946; H -2.766 0.644 1.284; H -2.515 2.298 1.819; H -0.143 1.748 2.046; C 3.176 0.679 -0.495; O 1.837 0.508 -0.179; H 3.610 1.485 0.105; H 3.746 -0.235 -0.299; H 3.300 0.939 -1.552; C -1.799 0.518 -2.719; O -1.044 0.311 -1.578; H -1.159 0.774 -3.571; H -2.367 -0.382 -2.981; H -2.510 1.338 -2.573; C -0.379 -3.115 1.004; O -0.175 -1.850 0.480; H -1.144 -3.654 0.434; H 0.544 -3.703 0.970; H -0.708 -3.061 2.047"}}, {"species": "Hf(OMe)3", "name": "trimethoxohafnium", "formula": "C3H9HfO3", "spin": "doublet", "⟨S²⟩_in_ωB97M-V": 0.751, "starts_relaxed": {"by the learned potential": 32, "by DFT, until clearly higher": 1}, "in_PBE0-D3(BJ)": {"bonds_to_the_centre": [{"ligand": "OMe", "count": 3, "distances_Å": {"Hf–O": 1.909}, "bond_order": 1.01, "relaxed_force_constant_N_per_m": 411, "ligand's_intrinsic_charge_e": -0.38}], "angles_degrees": {"O–Hf–O": [120]}, "centre's_charge_e": {"intrinsic": 1.15, "Bader": 2.07}, "centre's_intrinsic_spin_population": 1.04, "dipole_moment_D": 0.01, "highest_filled_level_eV": -4.47, "orbital_gap_eV": 3.16, "zero_point_energy_kJ_per_mol": 324.6, "entropy_at_298_K_J_per_mol_K": 483, "strongest_harmonic_infrared_bands_[cm⁻¹,km/mol]": [[174, 31], [493, 152], [1222, 1393], [3010, 346], [3079, 203]], "atoms_Å": "Hf 0.000 0.000 0.000; C -3.050 -1.047 0.682; O -1.767 -0.606 0.394; H -3.733 -0.807 -0.138; H -3.430 -0.573 1.593; H -3.061 -2.131 0.830; C 1.439 -0.848 -2.841; O 0.834 -0.495 -1.644; H 0.697 -1.205 -3.563; H 2.171 -1.646 -2.682; H 1.959 0.009 -3.280; C 1.607 1.897 2.164; O 0.934 1.097 1.252; H 0.916 2.586 2.661; H 2.382 2.488 1.666; H 2.087 1.282 2.932"}}, {"species": "NHMe", "name": "methylaminyl radical", "formula": "CH4N", "smiles": "C[NH]", "spin": "doublet", "⟨S²⟩_in_ωB97M-V": 0.754}], "run_times": ["search over shapes, conformers and spins, with the learned potential OrbMol-v2, 3 runs (6 to 22 atoms): 15 to 125 s each on 4 vCPUs (AMD EPYC).", "PBE0-D3(BJ) relaxations and vibrations, in the DFT code, 2 runs (16 to 22 atoms): 288 to 455 s each on 8 vCPUs (AMD EPYC).", "single points in four functionals, with PBE0's charges and bond orders, in the DFT code, 2 runs (16 to 22 atoms): 140 to 154 s each on 8 vCPUs (AMD EPYC).", "PBE0-D3(BJ) relaxations and vibrations, in the DFT code (6 atoms): 23 s on 4 vCPUs (AMD EPYC).", "single points in four functionals, with PBE0's charges and bond orders, in the DFT code (6 atoms): 20 s on 4 vCPUs (AMD EPYC).", "PBE0 single points without and with spin–orbit coupling, in the DFT code, 2 runs (16 to 22 atoms): 21 to 48 s each on 8 vCPUs (AMD EPYC).", "CCSD(T) in a triple-zeta basis, and MP2 in a quadruple-zeta one, in the DFT code (22 atoms): 27 s on one H200.", "CCSD(T) in a triple-zeta basis, and MP2 in a quadruple-zeta one, in the DFT code, in which at least one calculation stopped for want of memory (16 atoms): 110 s on 16 vCPUs (AMD EPYC).", "CCSD(T) in a triple-zeta basis, and MP2 in a quadruple-zeta one, in the DFT code (16 atoms): 1,003 s on 32 vCPUs (AMD EPYC).", "PBE0 single points without and with spin–orbit coupling, in the DFT code (6 atoms): 8 s on 4 vCPUs (AMD EPYC).", "CCSD(T) in a triple-zeta basis, and MP2 in a quadruple-zeta one, in the DFT code (6 atoms): 11 s on 4 vCPUs (AMD EPYC).", "PBE0-D3(BJ) single points of the two unrelaxed fragments, in the DFT code (16 atoms): 17 s on 8 vCPUs (AMD EPYC)."]}